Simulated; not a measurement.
{"series": "Core levels of the products of the adsorption of H2Se on the close-packed faces of bare metals", "what_changes": "the metal", "about": "These values are gathered from the members' own records, and the series may have further members that aren't given here. A pair of members is compared in the methods that have both. The methods disagree on it if two put it in opposite orders, each by more than any stated margin, and it's otherwise too close to tell if one is within that margin. Signs are counted likewise. A percentage is null where the mean size is within the margin. Agreement between methods doesn't show that they're right.", "quantities": [{"quantity": "Se 3d5/2 binding energy from the Fermi level, in eV", "methods_and_checks": ["Plane-wave PAW DFT in VASP 6.6.1, as the difference of total energies with and without a core hole, corrected on a surface for the hole's periodic images. Each functional takes the same structure, which r²SCAN+rVV10 in our DFT code relaxed, mostly from a learned potential's proposal. Each element's binding energies are tied to one measured line, so the functionals' agreement on their size shows little, and it's their changes between members that test them. The runs have a frozen core, and on our test molecules r²SCAN's 2p shifts of Al, Si, P and S were on average 6 to 7% larger than all-electron PySCF's, by up to 0.6 eV, and some metals' were off by as large a share or more. A small shift whose initial- and final-state parts nearly cancel can be off by a larger one. A member with unlike atoms of an element gives the sort that its note names. Unless the quantity names an element, that atom can be of another element from one member to the next, as the one that binds comes first. Outside metals each face has its own zero, its vacuum level, so a change of binding energy between faces includes that of their potentials, and spectra wouldn't show it as it stands. Members can differ in their site and coverage, and their own records have the known errors."], "members": [{"member": "bare Co(0001)", "note": "3d5/2 of Se, bonded to 3 Co of the surface; its sort is unchecked against measurements", "r²SCAN": 53.42, "RPBE": 53.43, "PBEsol": 53.42}, {"member": "bare Mo(110)", "note": "3d5/2 of Se, bonded to 4 Mo of the surface; its sort is unchecked against measurements", "r²SCAN": 54.11, "RPBE": 54.06, "PBEsol": 54.04}, {"member": "bare Ru(0001)", "note": "3d5/2 of Se, bonded to 3 Ru of the surface; its sort is unchecked against measurements", "r²SCAN": 53.86, "RPBE": 53.82, "PBEsol": 53.81}, {"member": "bare Rh(111)", "note": "3d5/2 of Se, bonded to 3 Rh of the surface; its sort is unchecked against measurements", "r²SCAN": 54.03, "RPBE": 53.99, "PBEsol": 53.98}, {"member": "bare W(110)", "note": "3d5/2 of Se, bonded to 4 W of the surface; its sort is unchecked against measurements", "r²SCAN": 54.36, "RPBE": 54.3, "PBEsol": 54.26}, {"member": "bare Ir(111)", "note": "3d5/2 of Se, bonded to 3 Ir of the surface; its sort is unchecked against measurements", "r²SCAN": 54.39, "RPBE": 54.33, "PBEsol": 54.31}], "agreement": {"margin": 0.1, "all methods": {"on_each_member's_sign": {"agree": 6, "disagree": 0}, "on_each_pair's_order": {"agree": 13, "disagree": 0, "too_close_to_tell": 2}}, "RPBE against r²SCAN": {"on_each_member's_sign": {"agree": 6, "disagree": 0}, "on_each_pair's_order": {"agree": 13, "disagree": 0, "too_close_to_tell": 2}, "mean_difference": -0.04, "mean_absolute_difference_as_percent_of_the_mean_size": 0.1, "mean_absolute_difference_in_changes_between_members_as_percent_of_their_mean_size": 6.5}, "PBEsol against r²SCAN": {"on_each_member's_sign": {"agree": 6, "disagree": 0}, "on_each_pair's_order": {"agree": 13, "disagree": 0, "too_close_to_tell": 2}, "mean_difference": -0.0583, "mean_absolute_difference_as_percent_of_the_mean_size": 0.1, "mean_absolute_difference_in_changes_between_members_as_percent_of_their_mean_size": 9.5}}}, {"quantity": "shift from free H2Se's Se bonded to 2 H, in eV", "methods_and_checks": ["Plane-wave PAW DFT in VASP 6.6.1, as the difference of total energies with and without a core hole, corrected on a surface for the hole's periodic images. Each functional takes the same structure, which r²SCAN+rVV10 in our DFT code relaxed, mostly from a learned potential's proposal. Each element's binding energies are tied to one measured line, so the functionals' agreement on their size shows little, and it's their changes between members that test them. The runs have a frozen core, and on our test molecules r²SCAN's 2p shifts of Al, Si, P and S were on average 6 to 7% larger than all-electron PySCF's, by up to 0.6 eV, and some metals' were off by as large a share or more. A small shift whose initial- and final-state parts nearly cancel can be off by a larger one. A member with unlike atoms of an element gives the sort that its note names. Unless the quantity names an element, that atom can be of another element from one member to the next, as the one that binds comes first. Outside metals each face has its own zero, its vacuum level, so a change of binding energy between faces includes that of their potentials, and spectra wouldn't show it as it stands. Members can differ in their site and coverage, and their own records have the known errors."], "members": [{"member": "bare Co(0001)", "note": "3d5/2 of Se, bonded to 3 Co of the surface; counted from free H2Se's Se bonded to 2 H; its sort is unchecked against measurements", "r²SCAN": -4.03, "RPBE": -4.06, "PBEsol": -3.69}, {"member": "bare Mo(110)", "note": "3d5/2 of Se, bonded to 4 Mo of the surface; counted from free H2Se's Se bonded to 2 H; its sort is unchecked against measurements", "r²SCAN": -3.73, "RPBE": -3.77, "PBEsol": -3.43}, {"member": "bare Ru(0001)", "note": "3d5/2 of Se, bonded to 3 Ru of the surface; counted from free H2Se's Se bonded to 2 H; its sort is unchecked against measurements", "r²SCAN": -3.56, "RPBE": -3.58, "PBEsol": -3.23}, {"member": "bare Rh(111)", "note": "3d5/2 of Se, bonded to 3 Rh of the surface; counted from free H2Se's Se bonded to 2 H; its sort is unchecked against measurements", "r²SCAN": -3.31, "RPBE": -3.31, "PBEsol": -2.95}, {"member": "bare W(110)", "note": "3d5/2 of Se, bonded to 4 W of the surface; counted from free H2Se's Se bonded to 2 H; its sort is unchecked against measurements", "r²SCAN": -3.2, "RPBE": -3.3, "PBEsol": -3.03}, {"member": "bare Ir(111)", "note": "3d5/2 of Se, bonded to 3 Ir of the surface; counted from free H2Se's Se bonded to 2 H; its sort is unchecked against measurements", "r²SCAN": -2.52, "RPBE": -2.59, "PBEsol": -2.26}], "agreement": {"margin": 0.1, "all methods": {"on_each_member's_sign": {"agree": 6, "disagree": 0}, "on_each_pair's_order": {"agree": 14, "disagree": 0, "too_close_to_tell": 1}}, "RPBE against r²SCAN": {"on_each_member's_sign": {"agree": 6, "disagree": 0}, "on_each_pair's_order": {"agree": 14, "disagree": 0, "too_close_to_tell": 1}, "mean_difference": -0.0433, "mean_absolute_difference_as_percent_of_the_mean_size": 1.3, "mean_absolute_difference_in_changes_between_members_as_percent_of_their_mean_size": 7.0}, "PBEsol against r²SCAN": {"on_each_member's_sign": {"agree": 6, "disagree": 0}, "on_each_pair's_order": {"agree": 14, "disagree": 0, "too_close_to_tell": 1}, "mean_difference": 0.293, "mean_absolute_difference_as_percent_of_the_mean_size": 8.6, "mean_absolute_difference_in_changes_between_members_as_percent_of_their_mean_size": 13.0}}}, {"quantity": "shift from the substrate's own line, of a surface atom that the species has changed, in eV", "methods_and_checks": ["Plane-wave PAW DFT in VASP 6.6.1, as the difference of total energies with and without a core hole, corrected on a surface for the hole's periodic images. Each functional takes the same structure, which r²SCAN+rVV10 in our DFT code relaxed, mostly from a learned potential's proposal. Each element's binding energies are tied to one measured line, so the functionals' agreement on their size shows little, and it's their changes between members that test them. The runs have a frozen core, and on our test molecules r²SCAN's 2p shifts of Al, Si, P and S were on average 6 to 7% larger than all-electron PySCF's, by up to 0.6 eV, and some metals' were off by as large a share or more. A small shift whose initial- and final-state parts nearly cancel can be off by a larger one. A member with unlike atoms of an element gives the sort that its note names. Unless the quantity names an element, that atom can be of another element from one member to the next, as the one that binds comes first. Outside metals each face has its own zero, its vacuum level, so a change of binding energy between faces includes that of their potentials, and spectra wouldn't show it as it stands. Members can differ in their site and coverage, and their own records have the known errors."], "members": [{"member": "bare Co(0001)", "note": "2p3/2 of surface Co bonded to 9 Co, and to Se of the species; its own record has a doubt; its sort is unchecked against measurements", "r²SCAN": -0.13, "RPBE": -0.12, "PBEsol": -0.14}, {"member": "bare Mo(110)", "note": "3d5/2 of surface Mo bonded to 10 Mo, and to Se of the species; its sort is unchecked against measurements", "r²SCAN": -0.12, "RPBE": -0.14, "PBEsol": -0.14}, {"member": "bare Ru(0001)", "note": "3d5/2 of surface Ru bonded to 9 Ru, and to Se of the species; its sort is unchecked against measurements", "r²SCAN": -0.28, "RPBE": -0.28, "PBEsol": -0.27}, {"member": "bare Rh(111)", "note": "3d5/2 of surface Rh bonded to 9 Rh, and to Se of the species; its sort is unchecked against measurements", "r²SCAN": -0.13, "RPBE": -0.15, "PBEsol": -0.16}, {"member": "bare W(110)", "note": "4f7/2 of surface W bonded to 10 W, and to Se of the species; its sort is unchecked against measurements", "r²SCAN": -0.14, "RPBE": -0.16, "PBEsol": -0.15}, {"member": "bare Ir(111)", "note": "4f7/2 of surface Ir bonded to 9 Ir, and to Se of the species; its sort is unchecked against measurements", "r²SCAN": -0.29, "RPBE": -0.28, "PBEsol": -0.28}], "agreement": {"margin": 0.1, "all methods": {"on_each_member's_sign": {"agree": 6, "disagree": 0}, "on_each_pair's_order": {"agree": 8, "disagree": 0, "too_close_to_tell": 7}}, "RPBE against r²SCAN": {"on_each_member's_sign": {"agree": 6, "disagree": 0}, "on_each_pair's_order": {"agree": 8, "disagree": 0, "too_close_to_tell": 7}, "mean_difference": -0.00667, "mean_absolute_difference_as_percent_of_the_mean_size": 7.3, "mean_absolute_difference_in_changes_between_members_as_percent_of_their_mean_size": null}, "PBEsol against r²SCAN": {"on_each_member's_sign": {"agree": 6, "disagree": 0}, "on_each_pair's_order": {"agree": 8, "disagree": 0, "too_close_to_tell": 7}, "mean_difference": -0.00833, "mean_absolute_difference_as_percent_of_the_mean_size": 8.3, "mean_absolute_difference_in_changes_between_members_as_percent_of_their_mean_size": null}}}]}